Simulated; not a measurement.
{"formula": "Sr2CaWO6", "space_group": "P2_1/c", "property": "point defect", "of": {"defect": "La on Ca's site"}, "method": {"name": "HSE06 supercell at one k-point, with the atoms held where r²SCAN left them after a search in PBEsol, and corrected for its size", "program": "VASP 6.6.1, with our DFT code for the band gap and the permittivities, and pydefect 0.10.1 for the correction"}, "notes": ["Charges from +2 to −1 were calculated, in a supercell of 80 atoms whose images lie 11.5 Å apart. There, at one mean-value k-point, away from Γ, VASP relaxed twelve defect structures with PBEsol, and then, with r²SCAN, the best at each charge that the defect held. A relaxation stops, often at its first step in the second functional, once it is predicted to gain under 4 meV more in the first or 8 meV in the second, and that gain is counted. One that runs out of steps may have up to 50 meV left. The size correction (after Kumagai and Oba) uses a static permittivity of 19 to 21 by axis.", "Only the nearest neighbours are listed, so longer bonds may be left out.", "In such a compound of W, HSE06's gap may be too wide as well as too narrow, and the levels' depths err with it.", "The remaining notes are on the crystal's structure and ground state.", "In a wide-gap oxide of Ti, V, Nb, Ta, Mo or W, the gap in r²SCAN is typically 0 to 15% below the measured edge of absorption, by our tests."], "caution": "Some of these results are doubtful; see the notes after them.", "structure": {"cell": {"a": 5.759, "b": 5.876, "c": 10.026, "beta": 125.22}, "sites": [["Sr", "4e", 0.2391, 0.0426, 0.7485], ["Ca", "2a", 0, 0, 0], ["W", "2d", 0.5, 0, 0.5], ["O", "4e", 0.1918, 0.1874, 0.4602], ["O", "4e", 0.2691, 0.7325, 0.4524], ["O", "4e", 0.3557, 0.0271, 0.2733]], "relaxed_in": "r²SCAN", "starting_structure": "a measured one from the Crystallography Open Database"}, "values": {"host_band_gap_eV": 4.63, "stable_charges": [1, 0], "further_charges_may_be_stable": true, "transition_levels": [{"charges": "+1/0", "above_valence_band_eV": null, "below_conduction_band_eV": null}]}, "ground_state": {"method": "r²SCAN", "program": "our DFT code", "energy_above_hull_meV_per_atom": 0, "magnetic_order": "none"}, "notes_on_the_results": {"notes": ["VASP then ran HSE06 on three of the defect's structures and on the perfect cell, with the atoms held. Those are the states that were stable in r²SCAN or might become so, with any other spin that lay lowest in PBEsol but that neither of the two could hold, and the hybrid hasn't tested any other charge. The valence-band top is the perfect cell's highest level, moved by r²SCAN's step from its k-point to the true top, and the gap of 4.6 eV is HSE06's by our DFT code. These values leave out spin–orbit coupling, which narrows the ground state's gap by 0.04 eV.", "As the Fermi level rises through the gap, the defect's charge goes from +1 to 0. (+1/0) isn't settled: at a charge of 0, the study in r²SCAN, with self-interaction taken out, traps its electron, and the hybrid binds it less than that study does, and by under 0.6 eV if at all, on a structure from that study. It isn't known whether the defect can turn negative.", "Counting from the valence-band top, the study from r²SCAN's energies, in the same gap, has (+1/0) at 4.06 eV. That study's energy at a charge of 0 isn't plain r²SCAN's, whose self-interaction tends to spread a carrier. The trapped electron's energy is taken from its orbital, as calculated in the same structure without that carrier.", "At a charge of +1, it has 6 O at 2.34 Å, where Ca had 6 O at 2.30 Å.", "At a charge of +2, HSE06 leaves a force of 1.0 eV/Å, net of any in the perfect cell, on an atom of a localised state that misses being stable by 0.02 eV, so that state might gain up to some tenths of an eV by relaxing. With self-interaction taken out, the study in r²SCAN traps an electron 0.56 eV from the conduction-band bottom, at a charge of 0. Methods can differ by half an eV or more on such a carrier, even on one structure.", "Where La has a partly filled d or f shell, its levels are less sure, since its structures and spins come from semilocal functionals, and a hybrid too can misplace such a shell. At a charge of −1 the extra electrons spread widely from each of the search's usual starting structures that settled in PBEsol, whose conduction band lies too low. So four distorted starting structures were relaxed again at a k-point where that band lies 0.11 eV higher. None gave a settled structure with those electrons localised in the gap. A DX centre isn't ruled out.", "These further numbers aren't settled. A state at a charge of 0 isn't counted, since a carrier is bound less than in r²SCAN with its self-interaction taken out. If it is counted, then by HSE06's own states, at +2, +1 and 0, (+1/0) lies 0.29 eV below the conduction-band bottom.", "No starting structure put a second electron into the first one's distortion, so a state with two may lie lower than any here, which would deepen its level or add one."], "on_the_method": {"known_error": "Twenty donors' levels were 0.13 eV from measured ones on average, but the eight deeper than 0.1 eV were 0.3 off and the worst 1.2."}}, "run_times": {"this_property": ["Our DFT code, r²SCAN single point (20 atoms, 36 k-points): 10 s on 4 vCPUs (Intel Xeon).", "Our DFT code, HSE06 single point with band energies (20 atoms, 24 k-points, bands at 5 k-points): 2.0 min on 16 vCPUs (AMD EPYC).", "Our DFT code, r²SCAN single point with band energies (20 atoms, 64 k-points, bands at 4 k-points): 17 s on 4 vCPUs (AMD EPYC).", "Our DFT code, r²SCAN DFPT Γ-point phonons, permittivity and Born charges with their ground state (20 atoms, 36 k-points, further k-points of its own for the field's response): 57 s on 16 vCPUs (AMD EPYC).", "pydefect, finite-size charge corrections, 19 runs: 2 to 4 s each on 4 vCPUs (AMD EPYC), summing to 44 s.", "Its runs, timed or not, include those on the perfect crystal, and the semilocal search for the defect's structures."]}}